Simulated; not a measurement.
{"formula": "Tl3ScCr2Se6", "space_group": "C2/m", "property": "magnetic ground state among collinear orders", "method": {"name": "r²SCAN", "program": "dft", "known_error": "On metals of V to Ni other than oxides and halides in our tests, it told rightly whether a magnet has a net moment or is an antiferromagnet in 82 of 96, made strong magnets' net moments 14% too large on average, and gave moments to 13 of 22 that have no magnetic order. Its competing phases and elements may have used any of our builds. Put on one zero, their energies agreed within 0.13 meV per atom in nine of ten, but about one magnetic run in fifty ended in another state."}, "notes": ["The moments are spins alone, and a site's is that within a sphere whose radius is about 0.4 of its atom's shortest bond.", "A label such as Se1 counts that element's sites, in the structure's order.", "The values with spin–orbit coupling rest on a further run, with no atom moved and the spins started along c. All the others leave it out.", "The polarisation is averaged over about 0.1 eV.", "Moments that are too large can reverse the polarisation's sign, as they do in iron.", "In our tests r²SCAN made most magnetic metals' net moments too large, a few by over half. A weak moment can be several times too large, and even a large one may not be real.", "Without a U, r²SCAN can turn an insulating sulfide or selenide with moments into a metal, as r²SCAN did GaV₄S₈ in our tests, though most such metals had no gap in HSE06 either."], "caution": "Some of these results are doubtful; see the notes after them.", "structure": {"cell": {"a": 6.661, "b": 11.521, "c": 7.957, "beta": 106.16}, "sites": [["Tl", "2a", 0, 0, 0], ["Tl", "4g", 0, 0.3395, 0], ["Sc", "2d", 0, 0.5, 0.5], ["Cr", "4h", 0, 0.1667, 0.5], ["Se", "4i", 0.2124, 0, 0.6812], ["Se", "8j", 0.2362, 0.326, 0.6868]], "relaxed_in": "r²SCAN", "starting_structure": "a calculated one from the Alexandria database"}, "values": {"magnetic_order": "ferromagnetic", "kind_of_order_is_decided_in_this_method": false, "net_moment_μB_per_formula_unit": 6.01, "magnetisation_T": 0.24, "site_moments_μB": {"Cr": 2.98, "Se1": -0.06, "Se2": -0.07}, "spin_polarisation_at_fermi_level_percent": 69, "with_spin_orbit": {"sizes_of_spin_moments_μB": {"Cr": 2.97}, "net_spin_moment_μB_per_formula_unit": 6.0}, "without_it_on_the_same_k_points": {"sizes_of_spin_moments_μB": {"Cr": 2.97}, "net_spin_moment_μB_per_formula_unit": 6.0}, "list_of_orders": [{"order": "parallel spins", "energy_meV_per_magnetic_atom": 0}, {"order": "spins opposed in none of the Cr–Cr pairs at 3.84 Å and all at 7.96 Å", "energy_meV_per_magnetic_atom": 4.4}, {"order": "spins opposed in 1/3 of the Cr–Cr pairs at 3.84 Å and all at 7.96 Å", "energy_meV_per_magnetic_atom": 13.1}, {"order": "spins opposed in 1/3 of the Cr–Cr pairs at 3.84 Å and none at 7.96 Å", "energy_meV_per_magnetic_atom": 15.0}, {"order": "spins opposed in all of the Cr–Cr pairs at 3.84 Å and all at 7.96 Å", "energy_meV_per_magnetic_atom": 40}]}, "ground_state": {"method": "r²SCAN", "program": "dft", "energy_above_hull_meV_per_atom": 23}, "notes_on_the_results": {"notes": ["By their coarse meshes of k-points, the list's energies can be several meV off.", "The magnetic order is undecided, since the lowest states are too close to rank with confidence. One of them has opposed spins and no net moment, and the values are for another.", "This is the lowest state found from 13 collinear starts. The list's distances and energies, per Cr, are from rougher runs with fewer k-points, on the structure relaxed from parallel spins. With the full k-points, and relaxed only where that promised a gain, the best other state lies 3.7 meV per Cr higher. The list leaves out further states, from +25 up.", "It isn't a half-metal: the minority spin has a gap of 0.50 eV, but the Fermi level lies 0.09 eV below it."]}}